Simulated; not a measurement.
{"formula": "AuP", "space_group": "Imma", "property": "Seebeck coefficient against doping and temperature", "of": {"carriers": "holes"}, "method": {"name": "Boltzmann equation at a constant relaxation time, on HSE06's bands with spin–orbit coupling, as our own script fitted them to its levels and r²SCAN's", "program": "The DFT code and BoltzTraP2 26.3.1", "known_error": "In our tests on 16 doped crystals with gaps under 1 eV in r²SCAN, it missed 66 measured coefficients by 20 μV/K in the median, and nine in ten by under 70."}, "notes": ["BoltzTraP2 interpolated the bands from 586 k-points that symmetry leaves distinct, and misses further points near the edges by about 1 meV.", "Each mass is that of one parabolic band with as many holes and the same conductivity or Seebeck coefficient.", "The values without an axis are for grains of all orientations side by side.", "While one sign of carrier conducts, the coefficient depends on how the relaxation time changes with energy, and not on its length. The second set of values has scattering in proportion to the density of states, which in doped crystals missed measurements by more, nearly always falling short, and sometimes had the wrong sign.", "The highest power factor is sought among the dopings of 10¹⁷ to 10²¹ per cm³ that give the coefficient the carriers' own sign, and leave the Fermi level within 0.5 eV of the gap.", "Doping only moves the Fermi level in the static crystal's bands, which is crude at 10²¹ per cm³. Phonon drag and polarons are left out, and whether the crystal can be so doped or so heated isn't calculated."], "caution": "Some of these results are doubtful; see the notes after them.", "values": {"net_doping_per_cm3": [1e+18, 1e+19, 1e+20, 1e+21], "seebeck_coefficient_microvolt_per_K": {"300 K": [654, 456, 261, 83], "600 K": [724, 525, 327, 135], "900 K": [732, 560, 362, 166]}, "seebeck_coefficient_with_scattering_by_density_of_states_microvolt_per_K": {"300 K": [612, 415, 227, 70], "600 K": [698, 500, 303, 117], "900 K": [360, 534, 341, 148]}, "seebeck_coefficient_by_axis_microvolt_per_K": {"a": {"300 K": [644, 446, 250, 77], "600 K": [714, 516, 318, 128], "900 K": [732, 551, 353, 157]}, "b": {"300 K": [693, 494, 297, 98], "600 K": [749, 550, 351, 150], "900 K": [707, 579, 381, 180]}, "c": {"300 K": [695, 496, 296, 96], "600 K": [749, 550, 351, 151], "900 K": [754, 585, 386, 188]}}, "conductivity_over_relaxation_time_1e18_per_ohm_m_s": {"300 K": [0.046, 0.46, 4.6, 45], "600 K": [0.044, 0.44, 4.4, 43], "900 K": [0.043, 0.42, 4.2, 40]}, "conductivity_over_relaxation_time_by_axis_1e18_per_ohm_m_s": {"a": {"300 K": [0.11, 1.1, 11, 95], "600 K": [0.097, 0.97, 9.6, 88], "900 K": [0.089, 0.88, 8.7, 81]}, "b": {"300 K": [0.014, 0.14, 1.5, 20], "600 K": [0.018, 0.18, 1.8, 20], "900 K": [0.02, 0.19, 1.9, 19]}, "c": {"300 K": [0.015, 0.15, 1.6, 20], "600 K": [0.018, 0.18, 1.9, 20], "900 K": [0.02, 0.2, 2.0, 20]}}, "undoped_seebeck_coefficient_microvolt_per_K": {"900 K": -283}, "undoped_seebeck_coefficient_with_scattering_by_density_of_states_microvolt_per_K": {"900 K": -648}, "undoped_seebeck_coefficient_by_axis_microvolt_per_K": {"a": {"900 K": -110}, "b": {"900 K": -536}, "c": {"900 K": -308}}, "undoped_conductivity_over_relaxation_time_1e18_per_ohm_m_s": {"900 K": 0.012}, "undoped_conductivity_over_relaxation_time_by_axis_1e18_per_ohm_m_s": {"a": {"900 K": 0.018}, "b": {"900 K": 0.012}, "c": {"900 K": 0.0057}}, "undoped_carriers_of_each_sign_per_cm3": {"900 K": 7.6e+16}, "fermi_level_below_the_valence_band_top_eV": {"300 K": [-0.13, -0.07, -0.01, 0.1], "600 K": [-0.31, -0.2, -0.07, 0.09], "900 K": [-0.51, -0.34, -0.15, 0.06]}, "conductivity_mass_in_electron_masses": {"300 K": [0.62, 0.62, 0.62, 0.63], "600 K": [0.63, 0.63, 0.64, 0.66], "900 K": [0.67, 0.67, 0.67, 0.7]}, "seebeck_mass_in_electron_masses": {"300 K": [3.5, 3.5, 3.4, 2.9], "600 K": [3.0, 3.0, 2.9, 2.6], "900 K": [2.6, 2.6, 2.6, 2.4]}, "highest_power_factor_over_relaxation_time_1e10_W_per_m_K2_s": {"300 K": 41, "600 K": 81, "900 K": 110}, "doping_at_that_power_factor_per_cm3": {"300 K": 4e+20, "600 K": 7e+20, "900 K": 9e+20}, "seebeck_coefficient_at_that_power_factor_microvolt_per_K": {"300 K": 155, "600 K": 169, "900 K": 175}, "gap_of_these_bands_eV": 1.19}, "structure": {"cell": {"a": 3.28, "b": 8.631, "c": 6.446}, "sites": [["Au", "4a", 0, 0, 0], ["P", "4e", 0, 0.25, 0.136]], "relaxed_in": "r²SCAN", "starting_structure": "a calculated one from the Alexandria database"}, "ground_state": {"method": "r²SCAN", "program": "dft", "energy_above_hull_meV_per_atom": 0, "magnetic_order": "none"}, "notes_on_the_results": {"notes": ["The bands are r²SCAN's, corrected by a fit to HSE06's own levels at 62 k-points. Near the edges the fit misses a point that is left out of it by about 3 meV, on average.", "The bands have a gap of 1.19 eV, against a gap of 0.79 eV in r²SCAN with spin–orbit coupling.", "Within 0.3 eV of their top, the valence bands have maxima at a point near k = (0.41, 0, 0.01) (2 valleys) and at the zone-boundary point k = (0, 1, 0) (one valley, 0.04 eV lower). Here k is in the reciprocal axes of the conventional cell. Valleys with a barrier of under 15 meV between them count as one.", "The undoped crystal's own electrons and holes change the coefficient by 10 μV/K or more up to 10¹⁸ per cm³ at 900 K, and the second set's often at heavier doping and lower temperature too. Those values hang on the gap, and on giving electrons and holes the same relaxation time.", "The undoped values hang on the gap, and the coefficient above all on the assumption that electrons and holes have the same relaxation time. At 900 K they hold only for a perfect crystal, since a real one's defects can outnumber so few carriers. At 300 and 600 K the gap is too wide for the sums to give them.", "The remaining notes are on the crystal's structure and ground state.", "At its size, the gap in r²SCAN is typically 20 to 40% too narrow, by our tests, and can be under half the real one."]}, "run_times": {"this_property": ["r²SCAN+SOC single point with band energies, 3 runs (4 atoms, 288 k-points): from 8 s (bands at 78 k-points) to 17 s (bands at 257 k-points) on 16 vCPUs (AMD EPYC), summing to 38 s.", "r²SCAN+SOC single point with band energies, 4 runs (4 atoms, 288 k-points): from 14 s (bands at 30 k-points) to 21 s (bands at 24 k-points) on 4 vCPUs, summing to 69 s.", "Gaussian-process model of a hybrid's correction to the bands, 3 runs: 1 to 2 s each on 4 vCPUs (Intel Xeon), summing to 4 s.", "HSE06+SOC single point with band energies, 2 runs (4 atoms, 135 k-points, light settings): 42 s (bands at 14 k-points) and 45 s (bands at 18 k-points) on 16 vCPUs (AMD EPYC).", "BoltzTraP2, band interpolation and Boltzmann transport (4 atoms, 3 bands, 586 irreducible k-points): 29 s on 4 vCPUs (Intel Xeon).", "BoltzTraP2, band interpolation and search for valleys (4 atoms, 3 bands, 586 irreducible k-points): 26 s on 4 vCPUs (Intel Xeon).", "Together these used 42 vCPU-minutes."]}}